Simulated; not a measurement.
{"formula": "CsEuP4O12", "space_group": "P2_1/c", "property": "a calculation that gave no result", "of": {"calculation": "magnetocrystalline anisotropy", "settings": {"functional": "r2SCAN", "self-consistent": true}}, "method": {"name": "magnetocrystalline anisotropy, for the crystal as relaxed in r²SCAN", "program": "dft"}, "notes": ["The remaining notes are on the crystal's structure and ground state.", "r²SCAN puts Eu's filled 4f levels too high, which narrows the gap of a compound of divalent Eu or closes it, and its volume can be 5% too small. It also binds trivalent Eu too weakly, by about 0.6 eV for each Eu atom beyond its usual error, in our test against measurement.", "Beside the open 4f shell of trivalent Ce, Eu or Yb, the gap in r²SCAN usually opens at the 4f levels, and was 4 to 8 times too narrow in our tests on five oxides.", "r²SCAN can choose the wrong magnetic order, or give one to a crystal that really has none."], "caution": "The crystal's structure or ground state is in some doubt; see the notes after the results.", "structure": {"cell": {"a": 10.412, "b": 8.983, "c": 12.955, "beta": 123.75}, "sites": [["Cs", "4e", 0.2241, 0.0621, 0.0408], ["Eu", "4e", 0.3172, 0.7255, 0.8182], ["P", "4e", 0.0312, 0.0283, 0.2851], ["P", "4e", 0.1999, 0.6058, 0.0259], ["P", "4e", 0.3258, 0.1744, 0.3667], ["P", "4e", 0.3857, 0.0931, 0.7413], ["O", "4e", 0.0436, 0.5432, 0.9046], ["O", "4e", 0.0767, 0.5819, 0.7247], ["O", "4e", 0.1242, 0.5968, 0.2939], ["O", "4e", 0.1594, 0.1583, 0.3467], ["O", "4e", 0.1627, 0.7085, 0.096], ["O", "4e", 0.2666, 0.0496, 0.5991], ["O", "4e", 0.2787, 0.2075, 0.757], ["O", "4e", 0.3001, 0.6624, 0.9861], ["O", "4e", 0.3707, 0.0332, 0.3346], ["O", "4e", 0.4209, 0.5388, 0.3225], ["O", "4e", 0.4287, 0.2457, 0.4897], ["O", "4e", 0.4832, 0.6773, 0.7459]], "relaxed_in": "r²SCAN", "starting_structure": "a measured one from the Crystallography Open Database"}, "ground_state": {"method": "r²SCAN", "program": "dft", "energy_above_hull_meV_per_atom": 0, "magnetic_order": "ferromagnetic", "kind_of_order_is_decided_in_this_method": false}, "notes_on_the_results": {"notes": ["The anisotropy is not settled, since the spins' response to spin–orbit coupling comes out unstable. An unstable response may be the method's fault, or the calculated collinear order may be no minimum.", "The remaining notes are on the crystal's structure and ground state.", "Its Eu has a moment of about 6 μB, which marks it as trivalent, or nearly so. The real trivalent ion has no moment in its ground state, since its orbital moment, which is left out here, cancels its spin. r²SCAN also puts its one empty majority-spin 4f level at or just above the Fermi level, which closes any real gap or makes it far too narrow.", "The magnetic order is undecided, since the lowest states are too close to rank with confidence."]}, "run_times": {"this_calculation": ["r²SCAN single point with force-theorem magnetic anisotropy, stopped by an error, 2 runs (72 atoms, 3×3×3 k-mesh, spin-polarised): 12 to 14 min each on 16 vCPUs (AMD EPYC).", "r²SCAN single point with force-theorem magnetic anisotropy, stopped by an error (72 atoms, 3×3×3 k-mesh, spin-polarised): 11 min on 32 vCPUs (AMD EPYC).", "Together these used 13 vCPU-hours."]}}